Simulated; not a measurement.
{"formula": "Cs6OCl4", "space_group": "R-3c", "property": "large polarons", "method": {"name": "r²SCAN+rVV10, by Fröhlich's model and Feynman's solution of it, from the band masses, the Born charges and the vibrations at Γ, with the response to a field in r²SCAN", "program": "dft", "known_error": "In our tests on six simple semiconductors and halides, the electrons' coupling lay within 20% of the value that follows from measurements in five (listed by Devreese, arXiv:cond-mat/0004497) and was half of it in CuCl (whose measured phonon we took from memory), and holes, edges of d or f bands and compounds of Pb, Bi or Po weren't tested."}, "notes": ["Masses are in electron masses, at the polar phonons' energy from each band edge, and α is the Fröhlich coupling. The model leaves out short-range forces, which can trap a carrier whatever its α.", "Here k is in the reciprocal vectors of the cell that is given.", "The remaining notes are on the crystal's structure and ground state.", "The gap in r²SCAN+rVV10 is typically 20 to 30% too narrow, by our tests."], "caution": "Some of these results are doubtful; see the notes after them.", "structure": {"cell": {"a": 13.091, "c": 16.623}, "sites": [["Cs", "36f", 0.0334, 0.1907, 0.4008], ["O", "6b", 0, 0, 0], ["Cl", "6a", 0, 0, 0.25], ["Cl", "18e", 0.3834, 0, 0.25]], "relaxed_in": "r²SCAN+rVV10", "starting_structure": "a measured one from the Crystallography Open Database"}, "values": {"electron_frohlich_coupling": 3.46, "electron_polaron_binding_meV": 89, "electron_polaron_mass_m_e": 0.92, "hole_frohlich_coupling": null, "hole_polaron_binding_meV": null, "hole_polaron_mass_m_e": null, "mean_longitudinal_polar_phonon_meV": 24}, "ground_state": {"method": "r²SCAN+rVV10", "program": "dft", "energy_above_hull_meV_per_atom": 7, "magnetic_order": "none"}, "notes_on_the_results": {"notes": ["ε∞ is 2.69 and ε₀ is 6.70, and 1/ε∞ − 1/ε₀, as a mean over directions, is 0.222. The longitudinal polar modes that screen most lie between 13 and 33 meV.", "Electrons, at Γ: the conductivity mass is 0.42, and α uses ⟨√m⟩² = 0.42. Summed over the polar modes, α is 3.46, and with a mean phonon of 24 meV the length √(ħ/2mω) is 19.3 Å. The polaron is bound by 88.7 meV, and its mass is 0.92.", "Holes, at Γ: the conductivity mass is 14, and α uses ⟨√m⟩² = 12, over 5 bands. Summed over the polar modes, α is 18.59, and with a mean phonon of 24 meV the length √(ħ/2mω) is 3.6 Å. The polaron is bound by 963 meV, and its mass is 30000. The bands' mixing, which is left out, would make the polaron heavier. By direction and band, the masses run from about 5.4 to 30 or more, so one mass stands for them only roughly. The polaron's binding and mass are unsure, since so strongly coupled a carrier may well trap itself and hop, which a large polaron's model doesn't describe. Many carriers would lie further from the edge than the band was followed, so the conductivity mass and the polaron's mass are rough. None of these numbers for the holes counts as a value, since in r²SCAN+rVV10 another valley at a point near k = (0.34, 0.26, 0.13), or a flat stretch of the band, lies within 0.05 eV of their edge, and the model leaves that out.", "Each band within 0.12 eV of an edge is calculated out to 0.4 Å⁻¹ from it, and interpolated smoothly between the calculated directions. The conductivity mass is from the carriers' mean squared speed in those bands, by Boltzmann's weights. Their kT is set to two fifths of the phonons' energy, so that a parabolic band's current would be carried at that energy.", "For the coupling and the range of masses, a band is taken as a parabola in each direction, which understates α and the polaron's mass where it flattens further out. Where it doesn't reach the phonons' energy, the parabola is fitted where it comes nearest to that, and is rough. In the coupling, a split-off band counts by its Boltzmann factor at 300 K, or is left out if it's over 0.04 eV away and flat in some direction. A polaron's mass is the conductivity mass times the factor that Feynman's whole solution gives for the ellipsoid that best fits its band.", "The lowest vibration at Γ, at 19 cm⁻¹, is too near zero to tell whether the crystal would distort."]}, "run_times": {"this_property": ["r²SCAN+rVV10 finite-difference Γ-point phonons with their ground state (22 atoms, 3×3×3 k-mesh): 77 s on 16 vCPUs (AMD EPYC).", "r²SCAN DFPT permittivity and Born charges with their ground state (22 atoms, 3×3×3 k-mesh, further k-points of its own for the field's response): 26 s on 16 vCPUs (AMD EPYC).", "r²SCAN+rVV10 single point with band energies, 4 runs (22 atoms, 3×3×3 k-mesh): from 11 s (bands at 8 k-points) to 32 s (bands at 56 k-points) on 16 vCPUs (Intel Xeon), summing to 67 s.", "Together these used 45 vCPU-minutes."]}}